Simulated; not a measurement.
{"formula": "MoO3", "space_group": "Pnma", "property": "Seebeck coefficient against doping and temperature", "of": {"carriers": "holes"}, "method": {"name": "Boltzmann equation at a constant relaxation time, on HSE06's bands with spin–orbit coupling, as our own script fitted them to its levels and r²SCAN's", "program": "The DFT code and BoltzTraP2 26.3.1", "known_error": "In our only tests with gaps over 1 eV in r²SCAN, on three oxides and TiCoSb, whose gaps reach 2.2 eV, it fell short of all 14 measured coefficients, typically by a third. Our checks add no k-points between the lines that a note describes, so a value can occasionally be off by several times what they show, above all where many bands cross near an edge, as in a supercell."}, "notes": ["Each mass is that of one parabolic band with as many holes and the same conductivity or Seebeck coefficient.", "While one sign of carrier conducts, the coefficient depends on how the relaxation time changes with energy, and not on its length. The second set of values has scattering in proportion to the density of states, which in doped crystals missed measurements by more, nearly always falling short, and sometimes had the wrong sign.", "Doping only moves the Fermi level in the static crystal's bands, which is crude at 10²¹ per cm³. Phonon drag and polarons are left out, and whether the crystal can be so doped or so heated isn't calculated.", "The remaining notes are on the crystal's structure and ground state.", "A real form can lie above another if it is made at high pressure or temperature. DFT can also misrank two forms, as r²SCAN puts rutile above anatase, and hcp Co above bcc.", "The gap in r²SCAN+rVV10 is typically 20 to 30% too narrow, by our tests."], "caution": "Some of these results are doubtful; see the notes after them.", "values": {"net_doping_per_cm3": [1e+18, 1e+19, 1e+20, 1e+21], "seebeck_coefficient_microvolt_per_K": {"300 K": [662, 463, 268, 90], "600 K": [734, 536, 338, 146], "900 K": [776, 578, 380, 187]}, "seebeck_coefficient_with_scattering_by_density_of_states_microvolt_per_K": {"300 K": [625, 427, 237, 82], "600 K": [710, 512, 315, 127], "900 K": [746, 548, 350, 153]}, "seebeck_coefficient_by_axis_microvolt_per_K": {"a": {"300 K": [596, 398, 201, null], "600 K": [684, 486, 290, null], "900 K": [null, null, null, null]}, "b": {"300 K": [664, 466, 270, 89], "600 K": [729, 531, 333, 137], "900 K": [761, 562, 364, 165]}, "c": {"300 K": [663, 465, 269, 92], "600 K": [738, 539, 342, 151], "900 K": [784, 585, 388, 195]}}, "conductivity_over_relaxation_time_1e18_per_ohm_m_s": {"300 K": [0.017, 0.17, 1.7, 16], "600 K": [0.016, 0.16, 1.6, 16], "900 K": [0.015, 0.15, 1.5, 15]}, "conductivity_over_relaxation_time_by_axis_1e18_per_ohm_m_s": {"a": {"300 K": [0.0014, 0.014, 0.13, null], "600 K": [0.00081, 0.008, 0.076, null], "900 K": [null, null, null, null]}, "b": {"300 K": [0.018, 0.18, 1.8, 18], "600 K": [0.017, 0.17, 1.7, 16], "900 K": [0.015, 0.15, 1.5, 14]}, "c": {"300 K": [0.032, 0.32, 3.2, 31], "600 K": [0.031, 0.31, 3.1, 30], "900 K": [0.03, 0.3, 3.0, 29]}}, "fermi_level_below_the_valence_band_top_eV": {"300 K": [-0.13, -0.07, -0.01, 0.09], "600 K": [-0.32, -0.2, -0.08, 0.07], "900 K": [-0.53, -0.35, -0.17, 0.04]}, "conductivity_mass_in_electron_masses": {"300 K": [1.6, 1.6, 1.7, 1.7], "600 K": [1.7, 1.7, 1.7, 1.8], "900 K": [1.8, 1.8, 1.8, 1.9]}, "seebeck_mass_in_electron_masses": {"300 K": [3.7, 3.7, 3.7, 3.2], "600 K": [3.2, 3.2, 3.2, 2.9], "900 K": [3.0, 3.0, 3.0, 2.8]}, "highest_power_factor_over_relaxation_time_1e10_W_per_m_K2_s": {"300 K": 16, "600 K": 34, "900 K": 51}, "doping_at_that_power_factor_per_cm3": {"300 K": 4e+20, "600 K": 8e+20, "900 K": 1e+21}, "seebeck_coefficient_at_that_power_factor_microvolt_per_K": {"300 K": 157, "600 K": 164, "900 K": 187}, "gap_of_these_bands_eV": 3.28}, "structure": {"cell": {"a": 13.766, "b": 3.677, "c": 3.907}, "sites": [["Mo", "4c", 0.105, 0.25, 0.0779], ["O", "4c", 0.0889, 0.25, 0.5205], ["O", "4c", 0.2256, 0.25, 0.0345], ["O", "4c", 0.4338, 0.25, 0.4999]], "relaxed_in": "r²SCAN+rVV10", "starting_structure": "a measured one from the Crystallography Open Database"}, "ground_state": {"method": "r²SCAN+rVV10", "program": "dft", "energy_above_hull_meV_per_atom": 24, "magnetic_order": "none"}, "notes_on_the_results": {"notes": ["The bands are r²SCAN's, corrected by a fit to HSE06's own levels at 38 k-points. Near the edges the fit misses a point that is left out of it by about 4 meV, on average.", "The bands have a gap of 3.28 eV, against a gap of 2.32 eV in r²SCAN with spin–orbit coupling.", "The sums count the calculated bands' states within 1.2 eV of the band edges, with BoltzTraP2's limit on the Fermi function's argument (fd._FD_XMAX) set to 60. For the second set, our script finds the mean squared velocity at each energy in bins of 0.005 meV, on up to eight randomly shifted k-meshes.", "BoltzTraP2 interpolated the bands from 604 k-points that symmetry leaves distinct, and misses further points near the edges by about 1 meV. The crystal's lattice planes lie up to 13.8 Å apart, so each k-point near a band edge was put on a line of 16 across the zone, at right angles to those planes. As a check, the sums were repeated with lines of half as many, and with a Fourier series that is smoother from one line to the next, each time with other random shifts. That changes the given tables of Seebeck coefficients and conductivities by 5% or less, with a coefficient's size taken as at least 86 μV/K and at most 500. Any that it changes by over 5%, or doesn't give, is null, as is an axis's coefficient wherever its conductivity is. So is any mass or power factor that rests on one, or itself changes by over 10%, or whose best doping isn't settled. The values along an axis are null wherever it conducts under 2% as well as the best, since the fit's errors of a few meV can exceed the bands' own dispersion along it.", "The values without an axis are for grains of all orientations side by side. It can conduct under 5% as well along a as it does at best, so the coefficient there is of little use.", "The highest power factor is sought among the dopings of 10¹⁷ to 10²¹ per cm³ that give the coefficient the carriers' own sign, and leave the Fermi level within 0.5 eV of the gap. At 900 K it is still rising at one of those limits.", "The remaining notes are on the crystal's structure and ground state.", "The crystal lies 24 meV per atom above another structure of this formula, in space group P2_1/c."]}, "run_times": {"this_property": ["r²SCAN single point, 2 runs (16 atoms): 5 s (50 k-points) and 10 s (196 k-points) on 4 vCPUs (AMD EPYC).", "r²SCAN single point with band energies (16 atoms, 50 k-points, bands at 67 k-points): 10 s on 16 vCPUs (Intel Xeon).", "r²SCAN single point with band energies (16 atoms, 50 k-points, bands at 8 k-points): 6 s on 4 vCPUs (AMD EPYC).", "r²SCAN+SOC single point with band energies, 9 runs (16 atoms, 50 k-points): from 33 s (bands at 47 k-points) to 3.5 min (bands at 89 k-points) on 16 vCPUs, summing to 18 min.", "Gaussian-process model of a hybrid's correction to the bands, 3 runs: 1 to 2 s each on 4 vCPUs (AMD EPYC), summing to 4 s.", "HSE06+SOC single point with band energies, 2 runs (16 atoms, 18 k-points, light settings): 5.0 min (bands at 12 k-points) and 7.2 min (bands at 18 k-points) on 16 vCPUs (AMD EPYC).", "BoltzTraP2, band interpolation and Boltzmann transport, 3 runs (16 atoms, 14 bands): from 19 s (331 irreducible k-points) to 33 s (604 irreducible k-points) on 4 vCPUs (AMD EPYC), summing to 84 s.", "Together these used 8.3 vCPU-hours."]}}